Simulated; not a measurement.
{"formula": "Pt4CuZn5", "space_group": "P4/mmm", "property": "orbital make-up of the electronic states", "method": {"name": "r²SCAN, with Löwdin's projections of the states", "program": "our DFT code", "known_error": "In our tests on 61 crystals, our DFT code and VASP agreed within 0.05 eV on a centre and 1 point on a share nine times in ten, but another choice of orbitals often changes a share by 10 to 60% of itself, and typically moves a centre by 0.1 eV, or by 0.3 for an early metal's d and 0.7 for a metal's p."}, "notes": ["Our DFT code projects the states on free atoms' orbitals, made orthogonal by Löwdin's method, and our own script averages over energy, so counts and shares are approximate.", "A shell's centre is the mean energy of the middle 80% of its filled states, over all its element's atoms, and its marks are the means around their 10% and 90% points. Its count includes its share of the bonds, so a formally empty shell has one too.", "In our tests against measurement (in arXiv:1505.05245 and arXiv:2007.11150), r²SCAN put the d states of Zn and Cd 1.6 to 3.2 eV too high.", "Energies are from the Fermi level, and states are counted down to −12 eV, or −17 for Zn 3d. A shell may have gaps between its marks, so its centre is a mean and needn't be a level. Weight in a distant band can pull a mark far out, and the centre too.", "Densities of states are of both spins, and are converged to about 5%, except beside narrow peaks and in dips. Those at the Fermi level are averaged over about 0.1 eV, so beside a steep edge they take in its tail.", "These states are calculated without spin–orbit coupling, which would split Pt 5d."], "caution": "Some of these results are doubtful; see the notes after them.", "structure": {"cell": {"a": 2.862, "c": 16.896}, "sites": [["Pt", "2g", 0, 0, 0.1925], ["Pt", "2g", 0, 0, 0.3975], ["Cu", "1a", 0, 0, 0], ["Zn", "1d", 0.5, 0.5, 0.5], ["Zn", "2h", 0.5, 0.5, 0.0922], ["Zn", "2h", 0.5, 0.5, 0.2956]], "relaxed_in": "r²SCAN", "starting_structure": "a calculated one from the Alexandria database"}, "values": {"filled_shells": {"Pt 5d": {"electrons_per_atom": 9.3, "centre_eV": -3.47, "lower_mark_eV": -6.3, "upper_mark_eV": -1.7}, "Cu 3d": {"electrons_per_atom": 9.8, "centre_eV": -3.45, "lower_mark_eV": -4.6, "upper_mark_eV": -2.7}, "Zn 3d": {"electrons_per_atom": 10.0, "centre_eV": -7.54, "lower_mark_eV": -8.0, "upper_mark_eV": -6.5}}, "states_at_the_fermi_level_per_eV_per_atom": 0.24, "mean_states_per_eV_per_atom_in_ranges_from_the_fermi_level": {"−1.5 to 0 eV": 0.31, "−0.3 to 0 eV": 0.25, "0 to 0.3 eV": 0.23, "0 to 1.5 eV": 0.26}, "shares_at_the_fermi_level_percent": {"Pt 5d": 33, "Cu 3d": 3, "Zn 3d": 2, "the rest": 62}, "states_at_the_fermi_level_per_eV_per_atom_of_its_element": {"Pt 5d": 0.2, "Cu 3d": 0.067, "Zn 3d": 0.009}}, "ground_state": {"method": "r²SCAN", "program": "our DFT code", "energy_above_hull_meV_per_atom": 26, "magnetic_order": "none"}, "notes_on_the_results": {"notes": ["Within 1.5 eV of the Fermi level the density of states, per eV and atom and averaged over about 0.1 eV, is highest (0.58) at the lower end of that range. Within 1.5 eV of the Fermi level it is lowest (0.21) at +0.35 eV.", "The rest of the states lies in shells that aren't named, such as most elements' outer s, or in no orbital, as between the atoms. At the Fermi level it is so large that the named shells are a poor description. Most metals' empty p shells aren't projected on, so their neighbours' counts and shares take in part of that weight."]}, "run_times": {"this_property": ["Our DFT code, r²SCAN single point with density of states (10 atoms, 432 k-points, 2,116-point k-mesh for the density of states): 19 s on 16 vCPUs (AMD EPYC)."]}}